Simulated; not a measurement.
{"formula": "C4H2N3O4Rb", "space_group": "P2_1/c", "property": "band gap", "method": {"name": "HSE06, without phonons or spin–orbit coupling, but for the values that name the coupling", "program": "dft", "known_error": "In our tests on crystals other than halides to which it gave 4 to 6 eV, HSE06 missed 14 measured band gaps by 0.4 eV on average, nearly always too narrow, and 28 edges of absorption by as much, either way."}, "notes": ["Coordinates of k are in the reciprocal axes of the conventional cell."], "caution": "The crystal's structure or ground state is in some doubt; see the notes after the results.", "values": {"band_gap_eV": 5.01, "gap_type": "direct", "valence_top_at": "zone-boundary point k = (0.5, 0, 0)", "conduction_bottom_at": "zone-boundary point k = (0.5, 0, 0)", "least_direct_gap_eV": 5.01, "band_gap_with_spin_orbit_eV": 5.01}, "structure": {"cell": {"a": 8.344, "b": 10.275, "c": 7.372, "beta": 96.53}, "sites": [["Rb", "4e", 0.1526, 0.1523, 0.4086], ["C", "4e", 0.1754, 0.5053, 0.4283], ["C", "4e", 0.2247, 0.6401, 0.4758], ["C", "4e", 0.3556, 0.6883, 0.5898], ["C", "4e", 0.4894, 0.6282, 0.7129], ["O", "4e", 0.0716, 0.02, 0.8031], ["O", "4e", 0.2485, 0.087, 0.03], ["O", "4e", 0.4055, 0.2, 0.7104], ["O", "4e", 0.4808, 0.5043, 0.7309], ["N", "4e", 0.1371, 0.7423, 0.4027], ["N", "4e", 0.206, 0.6499, 0.9659], ["N", "4e", 0.3376, 0.6821, 0.0767], ["H", "4e", 0.3464, 0.0516, 0.1167], ["H", "4e", 0.408, 0.6096, 0.1449]], "relaxed_in": "r²SCAN+rVV10", "starting_structure": "a measured one from the Crystallography Open Database"}, "ground_state": {"method": "r²SCAN+rVV10", "program": "dft", "energy_above_hull_meV_per_atom": 175, "band_gap_eV": 3.84, "magnetic_order": "none"}, "notes_on_the_results": {"notes": ["Spin–orbit coupling doesn't change the gap in r²SCAN on this structure, and so is taken not to change HSE06's.", "The remaining notes are on the crystal's structure and ground state.", "Its volume ends 6% smaller than in the measured structure from which it began."]}, "run_times": {"this_property": ["HSE06 single point with band energies (56 atoms, 12 k-points, bands at 6 k-points): 43 s on 16 vCPUs (AMD EPYC).", "r²SCAN single point, 2 runs (56 atoms): 9 s (16 k-points) and 19 s (60 k-points) on 16 vCPUs (AMD EPYC).", "r²SCAN single point with band energies, 3 runs (56 atoms, 16 k-points): from 12 s (bands at 10 k-points) to 30 s (bands at 69 k-points) on 16 vCPUs (AMD EPYC), summing to 59 s.", "r²SCAN+SOC single point with band energies (56 atoms, 16 k-points, with a search for the band edges over many further k-points): 34 s on 16 vCPUs (AMD EPYC).", "Together these used 44 vCPU-minutes.", "Of these, the runs added for a study of the band edges with spin–orbit coupling (methods run: r²SCAN, r²SCAN+SOC) used 32 vCPU-minutes.", "A calculation may also rest on runs that weren't added for it."]}}